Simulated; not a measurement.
{"formula": "FePd4Au3", "space_group": "P4/mmm", "property": "Bader charges", "method": {"name": "r²SCAN, with Bader's analysis of the density", "program": "our DFT code", "known_error": "In our tests on over 100 crystals, our DFT code's and VASP's mean charges of an element differed by 0.01 e in the median, and by about 0.3 e at most, in perchlorates, where our DFT code's match a calculation with all the electrons."}, "notes": ["Sites are numbered by element in the order of the structure's list, and are given only where an element's atoms differ by 0.05 e or more.", "A Bader charge is not an oxidation state: in a salt it's usually smaller, and in an alloy it also counts how the atoms share the space.", "Our own script averages the atoms' charges, and gives any maximum of the density on a bond between two like atoms of a non-metal or metalloid to those atoms.", "Electrons between the atoms, as in an electride, count as an atom's unless the density has a maximum there.", "The values leave out spin–orbit coupling.", "The remaining notes are on the crystal's structure and ground state.", "r²SCAN puts the magnetic metals Cr, Fe and Co too low in energy beside many of their compounds, so one that has been made can seem unstable, most of all where that element is among its competing phases.", "r²SCAN can give a metal moments that are too large, or that the real one lacks, and can choose the wrong order."], "caution": "The crystal's structure or ground state is in some doubt; see the notes after the results.", "structure": {"cell": {"a": 2.888, "c": 14.994}, "sites": [["Fe", "1a", 0, 0, 0], ["Pd", "2h", 0.5, 0.5, 0.1066], ["Pd", "2h", 0.5, 0.5, 0.3701], ["Au", "1b", 0, 0, 0.5], ["Au", "2g", 0, 0, 0.2409]], "relaxed_in": "r²SCAN", "starting_structure": "a calculated one from the Alexandria database"}, "values": {"mean_charges_e": {"Fe": 0.78, "Pd": -0.12, "Au": -0.11}, "charges_of_unlike_sites_e": {"Pd1": -0.3, "Pd2": 0.07}, "mean_basin_volumes_Å3": {"Fe": 10.4, "Pd": 15.6, "Au": 17.5}}, "ground_state": {"method": "r²SCAN", "program": "our DFT code", "energy_above_hull_meV_per_atom": 10, "magnetic_order": "ferromagnetic", "kind_of_order_is_decided_in_this_method": false}, "notes_on_the_results": {"notes": ["The remaining notes are on the crystal's structure and ground state.", "The crystal lies 10 meV per atom above another structure of this formula, one built by analogy with a form of FePd₄Cu₃, in space group P4/mmm too but with its atoms arranged differently.", "The magnetic order is undecided, since the lowest states are too close to rank with confidence."]}, "run_times": {"this_property": ["Our DFT code, r²SCAN single point with Bader charges (8 atoms, 676 k-points, spin-polarised): 59 s on 4 vCPUs (AMD EPYC)."]}}